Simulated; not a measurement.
{"formula": "Ni2MnAl", "space_group": "Fm-3m", "property": "vacancy", "of": {"defect": "Mn vacancy", "ends_as": "Ni on Mn's site beside a vacancy of Ni", "charge": 0}, "method": {"name": "r²SCAN supercell, relaxed in a fixed cell", "program": "dft", "known_error": "In 25 pure metals the vacancy's energy was 0.3 eV from the measured one on average and up to 1.1 eV off; no alloy or metallic compound was checked, and of magnetic compounds only two oxides, whose O vacancies were 0.3 and 0.9 eV too high."}, "notes": ["It is in a ferromagnetic supercell of 64 atoms that repeats every 10.0 Å.", "In the compound the chemical potential of Mn is at most its element's, and wherever it is lower, the vacancy costs less by as much.", "The remaining notes are on the crystal's structure and ground state.", "r²SCAN can give a metal moments that are too large, or that the real one lacks, and can choose the wrong order."], "values": {"formation_energy_with_its_atom_put_in_its_element_eV": 1.69, "the_same_with_no_atom_moved_eV": 1.99, "element_as": "antiferromagnetic δ-Mn (space group Im-3m, lower in r²SCAN than its usual form)", "change_of_net_moment_muB": -3.8}, "structure": {"cell": {"a": 5.766}, "sites": [["Ni", "8c", 0.25, 0.25, 0.25], ["Mn", "4a", 0, 0, 0], ["Al", "4b", 0.5, 0.5, 0.5]], "relaxed_in": "r²SCAN", "starting_structure": "a calculated one from the Materials Project"}, "ground_state": {"method": "r²SCAN", "program": "dft", "energy_above_hull_meV_per_atom": 0, "magnetic_order": "ferromagnetic"}, "notes_on_the_results": {"notes": ["Relaxing moves the nearest atoms: 8 Ni by between 2.30 Å inwards and 0.03 Å outwards; 6 Al by 0.05 Å inwards on average. One Ni atom moves into the empty site and leaves its own, so the defect is an antisite beside a vacancy of Ni. The distances that shorten by 0.4 Å or more, to under 3.6 Å, are 3 Ni–Ni from 2.88 to 2.47 Å, 3 Ni–Ni from 4.08 to 2.52 Å, 1 Ni–Ni from 4.99 to 2.60 Å and 3 Al–Ni from 4.78 to 2.99 Å.", "A learned potential (PET-OMat) gave DFT its first guess. It also pushed the atoms around this vacancy to look for other minima, and the lowest that it reached in that way led DFT to the form that counts. Such a search can miss a still lower one. Also relaxed: the same site from its first guess, 0.23 eV higher (its largest move is Ni's 0.06 Å). That comparison is only on the relaxation's coarser k-points."]}, "run_times": {"this_property": ["The learned potential PET-OMat, relaxations of a supercell with a vacancy (63 atoms, 1 defect position): 24 s on 16 vCPUs (Intel Xeon).", "r²SCAN relaxation in a fixed cell, 3 runs (3×3×3 k-mesh, spin-polarised, 4 steps): from 33 s to 68 s (both of those: 63 atoms) on 16 vCPUs (AMD EPYC), summing to 2.6 min.", "r²SCAN single point, 2 runs (4 atoms, spin-polarised): 7 s (432 k-points) and 13 s (3,456 k-points) on 4 vCPUs (AMD EPYC).", "r²SCAN single point, 2 runs (63 atoms, spin-polarised): 71 s (3×3×3 k-mesh) and 6.0 min (6×6×6 k-mesh) on 16 vCPUs (AMD EPYC).", "Together these used 2.8 vCPU-hours.", "Its runs, timed or not, include those on the perfect crystal, but not any shared ones behind its element's energy."]}}